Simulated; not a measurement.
{"formula": "ScZnSi", "space_group": "Pnma", "property": "optical response and colour of a metal", "method": {"name": "r²SCAN", "program": "dft", "known_error": "In our tests on 21 metals, its reflectance near 633 nm missed the measured one by 4 percentage points in the median, but by 19 to 28 in copper, TiN and AuAl₂, and in an earlier test by 38 in VN."}, "notes": ["The spectrum is that of independent particles, without local fields or spin–orbit coupling. The free electrons' damping isn't calculated, but taken as 0.1 eV. The transitions between bands are smeared by 0.1 eV, and their lifetimes, which would smooth peaks and dips, are left out.", "A reflectance is a flat surface's at normal incidence, and the colour is that of its mirror reflection in daylight. They and ε are means over polarisations. The film is free-standing and has that mean ε, and the sunlight is AM1.5G. The sphere is far smaller than the wavelength, and a value for a range is a mean over photon energy. The dip is the lowest clear local minimum from 390 to 750 nm, and its place is only rough.", "The lowest plasmon is taken as the first energy at which ε₁ rises through zero with an ε₂ under 2, or under 5 if that zero is sharp. The strongest peak of energy loss can lie far higher. Over 8 eV ε₁ often grazes zero, so the plasmon can be many eV wide, and another zero could have counted. Its energy hasn't been tested against measurement."], "structure": {"cell": {"a": 6.545, "b": 3.971, "c": 7.614}, "sites": [["Sc", "4c", 0.0124, 0.25, 0.189], ["Zn", "4c", 0.1689, 0.25, 0.5781], ["Si", "4c", 0.2735, 0.25, 0.8978]], "relaxed_in": "r²SCAN", "starting_structure": "a calculated one from the Alexandria database"}, "values": {"unscreened_plasma_energy_of_free_electrons_eV": 3.16, "least_unscreened_plasma_energy_over_polarisations_eV": 2.94, "polarisation_of_plasmon_and_onset": "along b", "lowest_plasmon_eV": 15.74, "interband_onset_eV": null, "reflectance_percent": {"450 nm": 46, "550 nm": 48, "633 nm": 51, "650 nm": 52}, "permittivity_at_633_nm": {"ε1": 2.6, "ε2": 19}, "dip_in_reflectance": {"wavelength_nm": 450, "reflectance_percent": 46}, "interband_ε2": {"0.5 eV": 61, "0.75 eV": 31, "1 eV": 22, "1.25 eV": 21, "1.5 eV": 25, "2 eV": 18, "3 eV": 17, "5 eV": 11}, "colour_CIELAB": {"L*": 75, "a*": 1, "b*": 2, "C*": 2}, "sunlight_absorbed_by_an_opaque_piece_percent": 47, "daylight_through_a_10_nm_film_percent": 26, "width_of_hyperbolic_range_eV": 0.0, "absorption_of_a_small_sphere_in_water_um2_per_um3": {"400 to 700 nm": 13, "700 to 1350 nm": 5.3}, "mean_interband_ε2_from_800_to_2500_nm": 29}, "ground_state": {"method": "r²SCAN", "program": "dft", "energy_above_hull_meV_per_atom": 12, "magnetic_order": "none"}, "notes_on_the_results": {"notes": ["The free electrons' plasma energy is 3.16 eV (3.2 along a, 3.3 along b and 2.9 along c). The plasmon is given for light polarised along b, where the crystal conducts best. That polarisation's ε₁ first rises through zero at 1.03 eV, but with an ε₂ of 20 that is too damped to count as a plasmon. The lowest zero that is sharp, or has little loss, is the plasmon at 15.74 eV.", "For light polarised along b, the ε₂ of the transitions between bands is already over 1 at 0.3 eV, the lowest energy that is looked at, so no onset is given. A clear window, in which it stays under 1 just above the plasmon, is looked for only where the plasmon lies under 5 eV.", "At 633 nm, by axis, ε is −0.23 + 19i along a, 8.3 + 17i along b and −0.29 + 21i along c. Depending on the polarisation, it reflects 53% along a, 46% along b and 55% along c, a contrast of 9 points.", "The absorption of a small sphere of it in water has no strong, clear peak between 0.5 and 5 eV, but rises to 48 μm² per μm³ by 5 eV. The sphere's plasmon needs ε₁ near −3.5 and a small ε₂.", "From 2.61 eV to 3.41 eV, ε₁ is negative for one polarisation and positive for another, and that is the widest of several such stretches. But to count as hyperbolic it has to be larger in size than ε₂ in both, and no such range is 0.05 eV wide. Within that stretch it comes nearest at 3.24 eV, where ε is 4.4 + 18i along a, 2.4 + 18i along b and −1.8 + 14i along c."]}, "run_times": {"this_property": ["r²SCAN single point with independent-particle optics (12 atoms, 320 k-points, 80 empty bands, k·p interpolation between the k-points): 49 min on 4 vCPUs (AMD EPYC)."]}}